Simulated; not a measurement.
{"material": "amorphous SiO₂/largely crystalline HfO₂ with an oxide layer of 75% Al and 25% Ca", "family": "dipole layers between amorphous silica and largely crystalline hafnia", "design": {"dopant": "Ca", "codopant": "Al", "share": 75}, "added_cations_1e14_per_cm2": {"Al": 5.44, "Ca": 1.81}, "method": "Learned potentials made this structure. NEP89 quenched the two films, and PET-MAD relaxed them, and then, with every mass set to 25 u, melted the middle of the stack at 5000 K, held it at 3200 K for 4.5 ps, cooled it to 1400 K in 9 ps and then to 100 K, and relaxed it. r²SCAN at 500 eV (PAW, Γ point, dipole correction) then relaxed it for up to 12 steps, towards 0.12 eV/Å. Atoms tagged 0 stayed where the potentials put them, and those tagged 2 moved as one body. The undoped stacks' and crystalline oxides' values were calculated beforehand in the DFT code, with the same PAW files. A threshold shift is the vacuum step of a blank, which is the same stack with a layer of HfO₂, less this stack's.", "check_against_measurements": "This method missed its check: for six elements, differences between mean shifts were 0.32 V off, where 0.25 was allowed and predicting no change gives 0.44. That supports a large change's direction, and not its size. The other quantities are unchecked. Measured with Al alone, in other stacks: +40 mV for each 10¹⁴/cm² (Suarez-Segovia et al., IEEE Electron Device Letters), and +0.12 V for 0.56 nm of its oxide (Zheng et al., IEEE Transactions on Electron Devices, 2022). No measured shift was compared for Ca.", "limits": "There is no silicon channel, gate metal or fixed charge, and the layer was put at the interface by hand. The potentials have no explicit long-range electrostatics. PET-MAD's energies favour large dipoles more than r²SCAN's do, so it probably exaggerates differences between layers. The slab's free faces can set its gap. The melt's height is fixed by an assumed volume for each oxide, which the added thickness mostly repeats.", "note": "This is one small glass. Its step scatters from glass to glass by 0.6 to 1.2 V, depending on the layer, so only the mean of many is a prediction. A state's shares are as the DFT code divides it among the atoms, and another division would give other shares.", "zero_of_the_shifts": "The blank only adds HfO₂ to HfO₂, which should shift nothing, yet its vacuum step lies 0.26 ± 0.05 V from that of the stack with no layer, for an unknown cause. So the zero of these shifts is unsure by about that much, and those from the blank were mostly more negative than the measured ones. This layer's mean shift is negative from the blank and positive from the stack with no layer, so the calculation doesn't show which way it moves a threshold.", "threshold_shift_of_all_cells_V": {"mean": -0.211, "standard_error": 0.076, "cells": 126, "mean_from_the_stack_with_no_layer": 0.06}, "r2SCAN": {"vacuum_step_hafnia_less_silica_eV": -1.255, "slab_gap_eV": 4.418, "highest_filled_state_shares": {"O": 0.95, "Si": 0.0, "Hf": 0.04, "Al": 0.0, "Ca": 0.0}, "lowest_empty_state_shares": {"O": 0.4, "Si": 0.0, "Hf": 0.6, "Al": 0.01, "Ca": 0.0}, "threshold_shift_V": -0.207, "largest_force_left_eV_per_angstrom": 0.056, "dopants": {"Al": {"effective_coordination_number": 3.82, "oxygen_bond_angstrom": 1.774, "share_of_its_oxygens_on_Si": 0.17, "share_of_its_oxygens_on_Hf": 0.67}, "Ca": {"effective_coordination_number": 4.44, "oxygen_bond_angstrom": 2.391, "share_of_its_oxygens_on_Si": 0.22, "share_of_its_oxygens_on_Hf": 0.67}}, "Si_O_Si_bridges": 45, "oxygens_on_one_Si": 6, "O_O_bonds": 0}, "structure_from_the_learned_potentials": {"cell_angstrom": [10.5, 10.5, 29.0], "elements": "O Si O O O O O O O O O O O Si Si Si O O Si Si O O O O Si Si O Si Si O Si O Si O O O O Si O Si Si O O O Si O O O O O Si O O O O O O O Si O Si O Si O O Si Si Si Si O O O Hf O O Hf Hf O O O O O O O O O O O O Hf O O O Hf O Hf O O O O O O Hf O Hf O O Hf Hf Hf O O Hf O O O Hf Hf O O O O Hf O Hf Hf O Hf O Hf O Hf O O Hf Hf O O O Hf O O O Hf Al O Al O Al O O Al O O O O O O Al Al Ca Ca O", "tags": "0110011100010000110011011111000110010011100000101001011000011110001100111112112222211121222111121121222111221121222211221121212211222112221112121111111111111111111", "positions_angstrom": [[9.02, 7.674, 6.317], [9.599, 8.811, 12.244], [3.213, 6.805, 10.986], [6.569, 7.898, 8.927], [5.704, 0.952, 7.968], [4.794, 6.792, 13.036], [9.764, 7.636, 13.371], [2.494, 1.891, 9.83], [7.184, 9.766, 6.379], [5.627, 4.313, 5.751], [6.888, 3.154, 7.635], [1.27, 3.608, 11.647], [9.786, 10.264, 6.276], [10.114, 6.482, 6.655], [3.222, 9.884, 6.597], [6.782, 3.162, 6.007], [2.879, 8.686, 12.784], [2.317, 6.206, 13.496], [4.653, 4.762, 7.016], [9.652, 3.538, 6.291], [6.14, 8.999, 12.988], [0.784, 6.143, 10.846], [3.261, 10.345, 8.149], [5.83, 2.862, 9.992], [8.904, 6.246, 13.62], [2.155, 6.158, 9.956], [2.106, 9.773, 10.356], [3.282, 7.085, 12.572], [9.175, 4.836, 8.913], [6.327, 1.685, 5.517], [5.993, 0.391, 6.444], [7.02, 9.91, 10.592], [2.093, 9.888, 11.968], [0.166, 2.249, 6.15], [3.303, 5.57, 6.592], [9.758, 5.116, 12.794], [5.41, 5.811, 7.982], [2.508, 6.942, 7.009], [6.505, 1.038, 12.725], [5.432, 4.06, 11.046], [7.83, 8.812, 9.694], [2.224, 7.022, 8.601], [3.272, 8.268, 6.516], [9.987, 6.098, 8.247], [8.67, 9.215, 6.807], [1.891, 0.118, 5.976], [8.959, 8.256, 10.807], [4.352, 3.371, 7.853], [8.553, 9.931, 12.754], [10.084, 5.055, 5.845], [0.534, 0.724, 6.679], [9.649, 4.236, 10.318], [1.067, 7.062, 6.297], [2.782, 0.799, 12.325], [6.345, 3.921, 12.351], [8.748, 9.251, 8.429], [8.274, 3.358, 5.435], [9.363, 3.619, 7.875], [5.638, 2.512, 8.442], [5.594, 5.593, 10.479], [7.03, 10.134, 12.223], [7.43, 6.636, 13.004], [0.124, 4.781, 11.474], [4.597, 10.316, 5.877], [0.81, 0.624, 8.309], [6.348, 6.304, 9.182], [2.514, 3.329, 10.593], [6.152, 7.47, 13.562], [2.168, 0.381, 9.198], [7.698, 5.417, 9.177], [0.526, 9.595, 12.322], [2.437, 4.597, 9.554], [1.794, 9.169, 19.041], [8.657, 9.104, 17.803], [7.291, 8.676, 19.944], [1.987, 0.777, 23.132], [0.77, 2.343, 18.395], [0.978, 8.668, 17.259], [3.736, 7.176, 23.564], [3.736, 9.983, 23.504], [7.235, 9.985, 23.512], [7.238, 1.926, 23.562], [3.737, 4.734, 23.509], [7.141, 0.637, 19.692], [7.266, 3.437, 19.796], [3.853, 3.814, 19.972], [8.977, 4.78, 21.556], [1.541, 4.259, 18.092], [8.986, 7.502, 21.748], [8.986, 0.78, 23.134], [5.485, 10.028, 21.551], [3.752, 8.509, 16.126], [6.216, 4.001, 15.359], [5.551, 9.774, 19.366], [5.352, 0.629, 17.918], [1.987, 6.028, 23.136], [4.202, 6.033, 18.588], [5.488, 3.394, 17.867], [8.976, 10.029, 21.55], [8.359, 3.73, 17.277], [7.235, 4.736, 23.518], [5.486, 4.78, 21.555], [5.488, 0.779, 23.136], [8.657, 5.783, 15.13], [5.587, 4.79, 19.39], [3.729, 8.968, 19.804], [3.737, 1.924, 23.562], [0.238, 3.365, 22.036], [8.88, 4.671, 19.354], [2.431, 5.22, 19.448], [1.984, 4.776, 21.554], [0.096, 2.24, 16.409], [3.739, 8.614, 22.033], [1.988, 2.25, 21.745], [5.487, 7.501, 21.751], [1.984, 10.025, 21.549], [4.764, 6.973, 16.684], [7.677, 7.468, 18.321], [0.235, 9.984, 23.502], [0.238, 7.176, 23.562], [1.529, 0.628, 18.855], [0.057, 8.957, 19.957], [0.237, 8.613, 22.032], [0.024, 3.573, 19.92], [7.237, 3.37, 22.039], [8.978, 10.203, 19.405], [7.238, 7.178, 23.565], [3.738, 3.365, 22.036], [1.595, 6.941, 18.956], [6.685, 2.702, 13.817], [0.239, 1.925, 23.561], [8.986, 6.03, 23.139], [5.489, 2.252, 21.75], [5.863, 8.404, 17.827], [6.964, 1.948, 18.211], [5.488, 6.029, 23.14], [8.987, 2.253, 21.748], [0.236, 4.734, 23.507], [7.323, 5.971, 19.726], [4.34, 3.357, 16.202], [2.779, 2.356, 17.011], [1.987, 7.499, 21.747], [9.482, 6.294, 18.175], [7.236, 8.619, 22.036], [2.196, 5.271, 14.962], [7.49, 1.278, 16.389], [3.119, 1.703, 13.755], [1.141, 6.233, 15.958], [0.581, 6.912, 17.464], [6.1, 7.585, 15.171], [4.676, 2.05, 14.58], [8.868, 2.363, 16.077], [3.774, 5.273, 15.873], [8.526, 2.821, 14.446], [2.313, 3.396, 14.597], [3.884, 3.613, 11.459], [9.318, 1.517, 18.575], [2.105, 0.709, 14.825], [1.656, 2.12, 15.697], [7.526, 4.912, 16.131], [5.706, 9.967, 15.977], [1.777, 8.834, 15.172], [6.639, 5.966, 17.247]]}, "structure_after_r2SCAN": {"cell_angstrom": [10.5, 10.5, 29.0], "elements": "O Si O O O O O O O O O O O Si Si Si O O Si Si O O O O Si Si O Si Si O Si O Si O O O O Si O Si Si O O O Si O O O O O Si O O O O O O O Si O Si O Si O O Si Si Si Si O O O Hf O O Hf Hf O O O O O O O O O O O O Hf O O O Hf O Hf O O O O O O Hf O Hf O O Hf Hf Hf O O Hf O O O Hf Hf O O O O Hf O Hf Hf O Hf O Hf O Hf O O Hf Hf O O O Hf O O O Hf Al O Al O Al O O Al O O O O O O Al Al Ca Ca O", "tags": "0110011100010000110011011111000110010011100000101001011000011110001100111112112222211121222111121121222111221121222211221121212211222112221112121111111111111111111", "positions_angstrom": [[9.02, 7.674, 6.317], [9.495, 8.756, 12.244], [3.177, 6.703, 10.964], [6.569, 7.898, 8.927], [5.704, 0.952, 7.968], [4.673, 6.677, 13.06], [9.659, 7.59, 13.384], [2.493, 1.874, 9.839], [7.184, 9.766, 6.379], [5.627, 4.313, 5.751], [6.888, 3.154, 7.635], [1.24, 3.601, 11.628], [9.786, 10.264, 6.276], [10.114, 6.482, 6.655], [3.222, 9.884, 6.597], [6.782, 3.162, 6.007], [2.755, 8.572, 12.733], [2.182, 6.09, 13.43], [4.653, 4.762, 7.016], [9.652, 3.538, 6.291], [6.007, 8.878, 12.789], [0.726, 6.135, 10.823], [3.261, 10.345, 8.149], [5.827, 2.865, 9.987], [8.799, 6.186, 13.595], [2.094, 6.125, 9.925], [2.035, 9.732, 10.312], [3.178, 6.976, 12.548], [9.175, 4.836, 8.913], [6.327, 1.685, 5.517], [5.993, 0.391, 6.444], [7.013, 9.942, 10.528], [1.999, 9.795, 11.924], [0.166, 2.249, 6.15], [3.303, 5.57, 6.592], [9.703, 5.088, 12.781], [5.41, 5.811, 7.982], [2.508, 6.942, 7.009], [6.348, 0.936, 12.694], [5.403, 4.062, 11.03], [7.809, 8.808, 9.672], [2.224, 7.022, 8.601], [3.272, 8.268, 6.516], [9.987, 6.098, 8.247], [8.67, 9.215, 6.807], [1.891, 0.118, 5.976], [8.88, 8.203, 10.803], [4.352, 3.371, 7.853], [8.43, 9.856, 12.762], [10.084, 5.055, 5.845], [0.534, 0.724, 6.679], [9.619, 4.209, 10.314], [1.067, 7.062, 6.297], [2.708, 0.689, 12.293], [6.265, 3.865, 12.36], [8.748, 9.251, 8.429], [8.274, 3.358, 5.435], [9.363, 3.619, 7.875], [5.638, 2.512, 8.442], [5.602, 5.596, 10.481], [6.928, 10.067, 12.161], [7.334, 6.578, 12.962], [0.086, 4.767, 11.468], [4.597, 10.316, 5.877], [0.81, 0.624, 8.309], [6.348, 6.304, 9.182], [2.47, 3.332, 10.556], [6.041, 7.409, 13.495], [2.168, 0.381, 9.198], [7.698, 5.417, 9.177], [0.425, 9.531, 12.284], [2.331, 4.566, 9.488], [1.556, 9.022, 18.946], [8.417, 9.0, 17.686], [7.069, 8.551, 19.836], [1.748, 0.646, 23.027], [0.535, 2.2, 18.302], [0.75, 8.528, 17.157], [3.497, 7.044, 23.459], [3.497, 9.851, 23.4], [6.996, 9.853, 23.407], [6.999, 1.795, 23.458], [3.498, 4.602, 23.405], [6.914, 0.506, 19.593], [7.042, 3.31, 19.696], [3.617, 3.682, 19.87], [8.738, 4.648, 21.451], [1.293, 4.135, 18.011], [8.747, 7.37, 21.644], [8.747, 0.648, 23.03], [5.246, 9.896, 21.446], [3.527, 8.357, 15.997], [6.0, 3.908, 15.287], [5.317, 9.649, 19.263], [5.133, 0.51, 17.822], [1.748, 5.896, 23.032], [3.993, 5.899, 18.474], [5.273, 3.267, 17.784], [8.737, 9.897, 21.446], [8.152, 3.622, 17.194], [6.996, 4.604, 23.413], [5.247, 4.648, 21.45], [5.249, 0.647, 23.031], [8.504, 5.694, 15.086], [5.349, 4.654, 19.302], [3.495, 8.843, 19.702], [3.498, 1.792, 23.457], [-0.001, 3.233, 21.932], [8.653, 4.556, 19.256], [2.204, 5.091, 19.346], [1.745, 4.644, 21.449], [-0.114, 2.093, 16.314], [3.5, 8.482, 21.929], [1.749, 2.118, 21.64], [5.248, 7.369, 21.646], [1.745, 9.893, 21.444], [4.573, 6.86, 16.57], [7.451, 7.353, 18.2], [-0.004, 9.852, 23.397], [-0.001, 7.044, 23.457], [1.268, 0.481, 18.767], [-0.185, 8.803, 19.849], [-0.002, 8.481, 21.928], [-0.229, 3.421, 19.817], [6.998, 3.238, 21.934], [8.749, 10.067, 19.301], [6.999, 7.046, 23.46], [3.499, 3.233, 21.931], [1.379, 6.812, 18.854], [6.521, 2.592, 13.794], [-0.0, 1.793, 23.456], [8.746, 5.898, 23.035], [5.25, 2.12, 21.646], [5.614, 8.276, 17.745], [6.751, 1.82, 18.12], [5.249, 5.897, 23.036], [8.748, 2.121, 21.644], [-0.003, 4.602, 23.403], [7.083, 5.845, 19.595], [4.132, 3.223, 16.132], [2.553, 2.237, 16.948], [1.748, 7.367, 21.642], [9.266, 6.174, 18.083], [6.997, 8.487, 21.932], [2.019, 5.142, 14.885], [7.25, 1.207, 16.255], [2.966, 1.544, 13.748], [0.937, 6.092, 15.859], [0.363, 6.769, 17.364], [5.968, 7.61, 15.097], [4.516, 1.863, 14.574], [8.668, 2.256, 16.007], [3.574, 5.143, 15.804], [8.358, 2.774, 14.389], [2.169, 3.246, 14.53], [3.841, 3.654, 11.387], [9.066, 1.384, 18.446], [1.902, 0.569, 14.768], [1.45, 1.986, 15.624], [7.344, 4.796, 16.029], [5.459, 9.887, 15.863], [1.531, 8.667, 15.072], [6.443, 5.877, 17.092]]}, "run_times": ["melt and quench of 2 cells with the learned potential PET-MAD, 64 runs (163 atoms): 1,989 to 5,285 s each on 4 vCPUs (AMD EPYC, Intel Xeon).", "r²SCAN relaxation, 127 runs (163 atoms): 100 to 832 s each on 16 vCPUs (AMD EPYC, Intel Xeon).", "HSE06 single point, 4 runs (163 atoms): 403 to 799 s each on 16 vCPUs (AMD EPYC, Intel Xeon)."]}